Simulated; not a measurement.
{"formula": "Sc2Zn", "space_group": "P6_3/mmc", "property": "magnetic ground state among collinear orders", "method": {"name": "r²SCAN", "program": "dft", "known_error": "On metals with no moment on V to Ni or in an f shell in our tests, it told rightly whether a magnet has a net moment or is an antiferromagnet in 4 of 7, gave moments to 7 of 18 that have no magnetic order, and made weak magnets' moments several times too large. Its competing phases and elements may have used any of our builds. Put on one zero, their energies agreed within 0.13 meV per atom in nine of ten, but about one magnetic run in fifty ended in another state."}, "caution": "Some of these results are doubtful; see the notes after them.", "structure": {"cell": {"a": 4.741, "c": 6.275}, "sites": [["Sc", "2a", 0, 0, 0], ["Sc", "2c", "1/3", "2/3", 0.25], ["Zn", "2d", "1/3", "2/3", 0.75]], "relaxed_in": "r²SCAN", "starting_structure": "a calculated one from the Alexandria database"}, "values": {"magnetic_order": "none", "kind_of_order_is_decided_in_this_method": true, "net_moment_μB_per_formula_unit": 0.0}, "ground_state": {"method": "r²SCAN", "program": "dft", "energy_above_hull_meV_per_atom": 33}, "notes_on_the_results": {"notes": ["The crystal lies 33 meV per atom above another structure of this formula, one from OQMD in space group Pnma.", "No lower state came from starting with parallel or opposed spins."]}}